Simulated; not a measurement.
{"formula": "HfZrSbAs", "space_group": "P-3m1", "property": "orbital make-up of the electronic states", "method": {"name": "r²SCAN, with Löwdin's projections of the states", "program": "our DFT code", "known_error": "In our tests on 61 crystals, our DFT code and VASP agreed within 0.05 eV on a centre and 1 point on a share nine times in ten, but another choice of orbitals often changes a share by 10 to 60% of itself, and typically moves a centre by 0.1 eV, or by 0.3 for an early metal's d and 0.7 for a metal's p."}, "notes": ["Our DFT code projects the states on free atoms' orbitals, made orthogonal by Löwdin's method, and our own script averages over energy, so counts and shares are approximate.", "A shell's centre is the mean energy of the middle 80% of its filled states, over all its element's atoms, and its marks are the means around their 10% and 90% points. Its count includes its share of the bonds, so a formally empty shell has one too.", "Energies are from the Fermi level, and states are counted down to −17 eV. A shell may have gaps between its marks, so its centre is a mean and needn't be a level. Weight in a distant band can pull a mark far out, and the centre too.", "Densities of states are of both spins, and are converged to about 5%, except beside narrow peaks and in dips. Those at the Fermi level are averaged over about 0.1 eV, so beside a steep edge they take in its tail.", "The rest of the states lies in shells that aren't named, such as most elements' outer s, or in no orbital, as between the atoms. Most metals' empty p shells aren't projected on, so their neighbours' counts and shares take in part of that weight.", "These states are calculated without spin–orbit coupling, which would split Hf 5d and Sb 5p."], "values": {"filled_shells": {"Hf 5d": {"electrons_per_atom": 3.2, "centre_eV": -3.04, "lower_mark_eV": null, "upper_mark_eV": -0.5}, "Zr 4d": {"electrons_per_atom": 3.2, "centre_eV": -2.77, "lower_mark_eV": -7.2, "upper_mark_eV": -0.5}, "Sb 5s": {"electrons_per_atom": 1.5, "centre_eV": -9.97, "lower_mark_eV": -10.6, "upper_mark_eV": -8.0}, "Sb 5p": {"electrons_per_atom": 3.7, "centre_eV": -3.18, "lower_mark_eV": -5.2, "upper_mark_eV": -1.5}, "As 4s": {"electrons_per_atom": 1.5, "centre_eV": -12.18, "lower_mark_eV": -12.9, "upper_mark_eV": -10.6}, "As 4p": {"electrons_per_atom": 3.7, "centre_eV": -4.26, "lower_mark_eV": -5.8, "upper_mark_eV": -2.9}}, "states_at_the_fermi_level_per_eV_per_atom": 0.26, "mean_states_per_eV_per_atom_in_ranges_from_the_fermi_level": {"−1.5 to 0 eV": 0.4, "−0.3 to 0 eV": 0.24, "0 to 0.3 eV": 0.26, "0 to 1.5 eV": 0.53}, "shares_at_the_fermi_level_percent": {"Hf 5d": 46, "Zr 4d": 44, "Sb 5p": 3, "As 4p": 2, "the rest": 4}, "states_at_the_fermi_level_per_eV_per_atom_of_its_element": {"Hf 5d": 0.47, "Zr 4d": 0.45, "Sb 5s": 0.005, "Sb 5p": 0.035, "As 4s": 0.001, "As 4p": 0.023}}, "structure": {"cell": {"a": 3.918, "c": 13.261}, "sites": [["Hf", "2d", "1/3", "2/3", 0.1066], ["Zr", "2d", "1/3", "2/3", 0.3917], ["Sb", "2d", "1/3", "2/3", 0.753], ["As", "1a", 0, 0, 0], ["As", "1b", 0, 0, 0.5]], "relaxed_in": "r²SCAN", "starting_structure": "a calculated one from the Open Quantum Materials Database"}, "ground_state": {"method": "r²SCAN", "program": "our DFT code", "energy_above_hull_meV_per_atom": 0, "magnetic_order": "none"}, "notes_on_the_results": {"notes": ["Part of Hf 5d lies far down, among the s bands, which pull its lower mark down to −8.3 eV, so that isn't given as a value.", "Within 1.5 eV of the Fermi level the density of states, per eV and atom and averaged over about 0.1 eV, is highest (1.02) at the upper end of that range. Within 1.5 eV of the Fermi level it is lowest (0.22) at −0.10 eV."]}, "run_times": {"this_property": ["Our DFT code, r²SCAN single point with density of states (8 atoms, 363 k-points, 1,805-point k-mesh for the density of states): 19 s on 16 vCPUs (AMD EPYC)."]}}